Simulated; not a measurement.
{"formula": "Mg2MnAl3", "space_group": "Cmcm", "property": "electric field gradients and quadrupole couplings", "method": {"name": "r²SCAN", "program": "dft", "known_error": "In our tests on 74 crystals, none a known magnet or with a U, 83 quadrupole couplings lay typically 10% from the measured ones, but small ones can be far off, and in four salts with nearly degenerate d orbitals Fe's Mössbauer splittings were mostly 1.6 to 3 times too large."}, "notes": ["The gradients are for atoms at rest. Vzz is the tensor's principal value of largest size. A coupling is the size of eQVzz/h, for the isotope's tabulated quadrupole moment Q (Stone, IAEA, INDC(NDS)-0833, 2021). A site's number counts its element's sites in the structure's order.", "The gradients are those of the magnetic state, whose order, uneven filling of the orbitals or slight distortion can give a site a gradient or an asymmetry that the structure's symmetry forbids. Where it makes a site's atoms differ, the largest is given. An NQR line leaves out the hyperfine field of that order, which would split it.", "The remaining notes are on the crystal's structure and ground state.", "r²SCAN can give a metal moments that are too large, or that the real one lacks, and can choose the wrong order."], "caution": "Some of these results are doubtful; see the notes after them.", "structure": {"cell": {"a": 5.369, "b": 8.912, "c": 8.622}, "sites": [["Mg", "8f", 0, 0.3305, 0.0639], ["Mn", "4c", 0, 0.8402, 0.25], ["Al", "4a", 0, 0, 0], ["Al", "8g", 0.242, 0.5913, 0.25]], "relaxed_in": "r²SCAN", "starting_structure": "a guess, made by putting other elements into another crystal's structure, and relaxing or resizing it with learned potentials"}, "values": {"sites": {"Mg": {"Vzz_1e21_V_per_m2": 0.2, "asymmetry": 0.48, "isotope": "25Mg", "quadrupole_coupling_size_MHz": 0.95, "highest_NQR_line_MHz": 0.274}, "Mn": {"Vzz_1e21_V_per_m2": -2.92, "asymmetry": 0.14, "isotope": "55Mn", "quadrupole_coupling_size_MHz": 23.3, "highest_NQR_line_MHz": 6.96}, "Al1": {"Vzz_1e21_V_per_m2": -2.85, "asymmetry": 0.32, "Vzz_axis": "towards a neighbouring Mn", "isotope": "27Al", "quadrupole_coupling_size_MHz": 10.1, "highest_NQR_line_MHz": 2.97}, "Al2": {"Vzz_1e21_V_per_m2": -2.92, "asymmetry": 0.23, "Vzz_axis": "towards a neighbouring Mn", "isotope": "27Al", "quadrupole_coupling_size_MHz": 10.4, "highest_NQR_line_MHz": 3.08}}}, "ground_state": {"method": "r²SCAN", "program": "dft", "energy_above_hull_meV_per_atom": 0, "magnetic_order": "antiferromagnetic"}, "notes_on_the_results": {"notes": ["By Löwdin's projections, Al1's p orbital along the axis of Vzz holds 1.03 electrons, and the two across it 0.91 each on average; Al2's p orbital along the axis of Vzz holds 1.02 electrons, and the two across it 0.90 each on average. These counts move charge from anions to cations, so they compare only between sites with like neighbours, and to about 0.03 electron. In our tests an imbalance of under 0.2 electron followed the gradient poorly.", "At Mg and Mn, a coarser mesh of k-points may change the gradient by up to a quarter, or by 0.04 × 10²¹ V/m² where it is small."]}, "run_times": {"this_property": ["r²SCAN single point with electric field gradients, 2 runs (12 atoms, spin-polarised): 29 s (500 k-points) and 65 s (1,008 k-points) on 16 vCPUs (AMD EPYC).", "r²SCAN single point (12 atoms, 500 k-points, spin-polarised): 48 s on 16 vCPUs (AMD EPYC).", "Together these used 38 vCPU-minutes."]}}